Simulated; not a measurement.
{"step": "SiH2I2* → SiH2I* + I*", "covered_by": "I*, 8 in the cell, or 5.2 a nm²", "face": "NbSi₂(10-12)", "about": "Part of a network of reactions for the thermal atomic layer deposition of NbSi2 on itself. The slab was cut from the crystal at rev-vdW-DF2's lattice (a = 4.810, c = 6.607 Å), and is 7.6 Å thick, with its lowest 52% of atoms held and Si outermost. In rev-vdW-DF2 it had the lowest surface energy, by only 1 to 3%, of 24 endings of 6 low-index faces that aren't polar, each in its smallest cell, at chemical potentials midway between those of the film's equilibria with its two neighbouring solids. In rev-vdW-DF2's tests of this slab with Cl, CO and an adatom, a finer k-mesh than the energies' moved an energy of adsorption by up to 0.006 eV (0.5%), a wider cell (where the site was the same) by 0.01 eV (1.0%), and more held layers by 0.03 eV (2.5%), where the percentages are of those energies' mean size.", "method": "Plane-wave PAW DFT in our DFT code. rev-vdW-DF2 made the structures and vibrations, from starts that learned potentials proposed, and r²SCAN+rVV10, optB88-vdW and RPBE are single points on those structures. optB88-vdW is close kin to rev-vdW-DF2, so their agreement shows little. RPBE has no dispersion, so it binds large fragments too weakly, to the slab and to each other. A star marks what is adsorbed. Energies are electronic, with no zero-point energy unless they say so. PET-MAD ran with D3 dispersion. The slab is Nb27Si60, with its lowest 45 atoms held, in a cell of 1.53 nm² by 25 Å, with a dipole correction. Its k-mesh is 2×2 shifted for structures and 3×3 shifted for energies, which are extrapolated from a Gaussian smearing of 0.2 eV. Each energy had a search for lower electronic states. rev-vdW-DF2's also tested for a magnet, and the other methods have spin only where it found one. In a bond or a structure the slab's atoms are marked (s) and the layer's (l), and z is from the slab's highest atom under the layer alone. Atoms count as bonded within 1.22 times the sum of their covalent radii plus 0.1 Å, and hollows of different stacking aren't told apart. Wavenumbers are with the slab held still, so by the reduced mass the stretch of a bond to one of its atoms is too low, by up to about half where that atom is much the lighter. The layer is held still too, so the stretch of a heavy atom's bond to one of its light atoms can be several times too low. The layer's copies are spectators, and whatever the equation names is added to them. Every structure has that same count, which stay whole on the slab but are arranged anew, and its energy is taken against the layer alone, as its own search arranged it, which needn't be the lowest way. What is added can squeeze the spectators into the rest of a small cell, which can cost more than on a wide face at this coverage. Only a metal atom that is added, bare or in a complex, may bond to spectators, and not if one of its ligands is their like. Any other bond to one counts as another species, and so as another step. Whether such a layer would form, or last at a process's temperature, isn't tested here. Each reactant and product is at its lowest found, in a cell of its own with the whole layer. But SiH2I2* was sought by landing the free molecule, so a lower form may lie behind a barrier. A path may pass through such a form, and the values still count from the given one.", "the_layer_alone_in_rev-vdW-DF2": {"copies_by_their_bonds": {"I to 1 Nb and 1 Si": 6, "I to 1 Si": 2}}, "search": "The learned potential PET-MAD began 18 scans and 40 guesses with the bonds half made, tried tops in 80 further arrangements of the spectators, and refined the lowest. DFT tried 2 of its lowest paths, and a lower one may exist. Moves between sites, of the spectators too, are taken to be faster than the step.", "known_errors": ["Against 15 barriers of small molecules on Ru, Rh, Ir and NiAl, derived from measurements (three are those of functionals that match molecular beams, one of them RPBE), the mean absolute error was 0.41 eV (46% of the mean size) in rev-vdW-DF2, 0.50 (55%) in r²SCAN+rVV10, 0.35 (39%) in optB88-vdW and 0.16 (18%) in RPBE. On average rev-vdW-DF2 put the 7 from the gas 0.56 eV (77%) too low, the 5 splittings on the surface 0.29 eV (31%) too low and the 3 recombinations 0.28 eV (22%) too high. In rev-vdW-DF2, 29 differences between them of over 0.2 eV (0.87 on average) were 58% off, and 86% had the right sign. So rev-vdW-DF2 missed our pass mark (0.2 eV and 25%, with differences under 50% off and 85% right in sign). RPBE met it. Trends between faces are barely tested. No measured case had a halogen, a precursor or a large ligand, or was on Mo or a silicide.", "That check is of clean faces. Among spectators only two values were checked, water's binding among O on Ru and CO's barrier to burning among O on Rh (with 0.44 of a layer, against the measured 0.5), and the mean absolute error was 0.18 eV (20% of the mean size) in rev-vdW-DF2, 0.33 (37%) in r²SCAN+rVV10, 0.18 (21%) in optB88-vdW and 0.27 (30%) in RPBE. These are too few for a pass.", "A lower arrangement may exist. A fragment that is no step's reactant has seldom had such a start.", "Of 161 random states and tops on covered faces, a search twice as long from another seed found one lower by over 0.1 eV for 29 (18%), by 1.12 eV at most, and only a higher one for 25. It found one for 1 of the 2 that had none.", "In 14 random cases with no spin in the narrower cells, VASP's r²SCAN+rVV10 gave the saddles' heights over their two ends within 0.008 eV of this program's on average (1.0% of their mean size), and 0.04 eV at worst."], "outcome": "The top is a saddle that was converged on DFT's forces, with a negative curvature along its mode. DFT relaxations from its two sides gave the structures before and after it. Those could stop at 0.05 eV/Å, so either may be a shelf and no true minimum.", "top_above_the_reactants_eV": {"covered": {"r²SCAN+rVV10": 1.24, "optB88-vdW": 1.19, "RPBE": 1.49}, "clean": {"rev-vdW-DF2": 0.02, "r²SCAN+rVV10": 0.0, "optB88-vdW": 0.02, "RPBE": 0.06}}, "top_above_the_free_molecule_eV": {"covered": {"r²SCAN+rVV10": 0.52, "optB88-vdW": 0.36, "RPBE": 1.91, "signs": "agree"}, "clean": {"rev-vdW-DF2": -1.55, "r²SCAN+rVV10": -1.6, "optB88-vdW": -1.48, "RPBE": -0.3}}, "top_above_the_products_eV": {"covered": {"r²SCAN+rVV10": 2.05, "optB88-vdW": 1.99, "RPBE": 2.12}, "clean": {"rev-vdW-DF2": 0.84, "r²SCAN+rVV10": 0.86, "optB88-vdW": 0.71, "RPBE": 0.87}}, "reaction_energy_eV": {"covered": {"rev-vdW-DF2": -0.78, "r²SCAN+rVV10": -0.81, "optB88-vdW": -0.8, "RPBE": -0.64, "range": "0.17 eV, 22% of their mean size (0.03 eV without RPBE)", "signs": "agree"}, "clean": {"rev-vdW-DF2": -0.83, "r²SCAN+rVV10": -0.85, "optB88-vdW": -0.69, "RPBE": -0.81}}, "rise_of_the_top_from_the_clean_face_eV": {"r²SCAN+rVV10": 2.12, "optB88-vdW": 1.84, "RPBE": 2.21, "signs": "agree"}, "rates": {"about": "By transition-state theory, at kT/h over the highest in free energy of the top and the two sides, with no tunnelling, diffusion or count of equivalent paths. Where two fragments meet, a constant is per site, and is to be multiplied by both coverages. The adsorbate's atoms vibrate harmonically on a rigid slab, with imaginary modes and those under 50 cm⁻¹ raised to that, which understates the entropy of what is loosely bound. They leave out the layer's own vibrations and the entropy of its arrangements.", "°C": [200, 300, 400], "forward": {"rev-vdW-DF2_zero_point_change_to_the_top_eV": -0.03, "rev-vdW-DF2_prefactor_over_the_top_at_300_°C_per_s": "9.5e+11", "log10_rate_constant_per_s": {"rev-vdW-DF2": [0.7, 2.7, 4.1], "r²SCAN+rVV10": [-0.9, 1.4, 2.9], "optB88-vdW": [-0.4, 1.8, 3.3], "RPBE": [-3.6, -0.8, 1.1], "range": [4.3, 3.5, 3.0], "range_without_RPBE": [1.6, 1.3, 1.2]}}, "backward": {"rev-vdW-DF2_zero_point_change_to_the_top_eV": -0.02, "rev-vdW-DF2_prefactor_over_the_top_at_300_°C_per_s": "1.5e+12", "log10_rate_constant_per_s": {"rev-vdW-DF2": [-7.5, -4.1, -1.6], "r²SCAN+rVV10": [-9.5, -5.7, -3.0], "optB88-vdW": [-8.8, -5.2, -2.6], "RPBE": [-10.3, -6.4, -3.6], "range": [2.8, 2.3, 2.0], "range_without_RPBE": [2.0, 1.6, 1.4]}}, "from_the_gas": {"about": "Of an ideal gas that is trapped at every collision, and then either leaves or takes this step, on 15 sites a nm². It assumes a free way to where the path begins, which may be a ready hole in the layer, so the real chance may be orders of magnitude lower.", "collisions_per_site_and_s_at_10_Pa": [4800.0, 4400.0, 4000.0], "log10_chance_per_collision_if_the_way_in_is_free": {"rev-vdW-DF2": [-9.3, -8.5, -7.8], "r²SCAN+rVV10": [-10.9, -9.7, -8.9], "optB88-vdW": [-9.1, -8.3, -7.7], "RPBE": [-25.6, -21.9, -19.3], "range": [16.5, 13.6, 11.6], "range_without_RPBE": [1.8, 1.4, 1.2]}}}, "in_rev-vdW-DF2": {"apart": {"SiH2I2*": "no bond to the slab", "I*": "I to 1 Si", "SiH2I*": "Si to 1 Si"}, "along_the_path": {"before": {"eV_against_the_top_on_the_structures_mesh": -1.04, "parting_Si2–I5_Å": 2.49, "bonded": "no bond to the slab"}, "top": {"eV_against_the_top_on_the_structures_mesh": 0.0, "parting_Si2–I5_Å": 3.07, "bonded": "Si to 1 Si; I to 1 Si"}, "after": {"eV_against_the_top_on_the_structures_mesh": -0.43, "parting_Si2–I5_Å": 3.57, "bonded": "Si to 1 Si; I to 2 Si"}}, "at_the_top": {"bonds_to_the_slab_Å": {"Si2–Si(s)": [2.57], "I5–Si(s)": [2.66]}, "own_bonds_Å": {"I1–Si2": 2.52, "Si2–H3": 1.51, "Si2–H4": 1.49, "Si2–I5": 3.07}, "bader_charges_e": {"I1": -0.48, "Si2": 1.71, "H3": -0.63, "H4": -0.64, "I5": -0.34}, "work_function_eV": {"the_layer_alone": 4.75, "with_it": 5.06}, "wavenumbers_cm-1": "11i 33 38 46 80 90 154 188 296 498 682 698 755 1958 2152", "to_the_nearest_spectators_Å": ["H4–I(l) 2.92", "H3–I(l) 3.35", "Si2–I(l) 3.47"], "structure_Å": "I1 0.00 0.00 4.41; Si2 0.58 -0.43 1.99; H3 -0.81 -0.60 1.42; H4 1.37 -1.69 2.09; I5 3.09 1.28 2.40; Si(s) 1.77 0.89 0.13; I(l) 3.31 -3.76 1.39; I(l) -4.09 -1.12 1.83; I(l) -0.96 2.67 1.77"}}, "notes": ["SiH2I2* is bound differently on the clean face (I to 2 Nb and 1 Si; Si to 1 Si; I to 1 Nb), so the two faces' values are of unlike states.", "In RPBE the reactant lies above the free molecule at this structure, so barriers and rates from that state mean little there."], "doubts": ["Some of these results are doubtful; see the notes after them."], "notes_on_the_results": {"doubts": ["SiH2I2*, with the layer, moves an atom of the slab by about 0.77 Å, so it doesn't simply lie on the face as that was cut.", "In rev-vdW-DF2 3 of 5 starts of SiH2I2* on the clean face didn't stay as they were. The lowest of those became SiHI* + H* + I*, 0.62 eV below the given state, which may be short-lived.", "On PET-MAD 29 of 112 starts of SiH2I2* on the clean face broke up, so it may split as it lands. Its state is only the lowest that stayed whole.", "SiH2I*, with the layer, moves an atom of the slab by about 0.77 Å, so it doesn't simply lie on the face as that was cut.", "In rev-vdW-DF2 1 of 6 starts of SiH2I* didn't stay as they were. The lowest of those became SiH2* + I*, 0.88 eV above the given state, which may be short-lived.", "SiH2I* on the clean face is 0.26 eV higher in rev-vdW-DF2 in the lowest pose found with no bond past the usual limit."]}, "run_times": ["a search for a fragment's layers with the learned potential PET-MAD (103 atoms): 1,825 s on 16 vCPUs (AMD EPYC).", "anneals by molecular dynamics, and relaxations with a learned potential, and not DFT (95 atoms): 102 s on one shared H100.", "relaxations with a learned potential, and not DFT (95 atoms): 1 s on one shared H100.", "rev-vdW-DF2 relaxation of a slab in our DFT code, 5 runs (95 atoms): 98 to 279 s each on 16 vCPUs (AMD EPYC, Intel Xeon).", "rev-vdW-DF2 single point on a slab in our DFT code, with a search for lower electronic states, 3 runs (95 to 100 atoms): 25 to 397 s each on 16 vCPUs (AMD EPYC, Intel Xeon).", "a search for a fragment's poses with the learned potential PET-MAD (92 atoms): 843 s on 16 vCPUs (AMD EPYC).", "a search for a step's saddles with the learned potential PET-MAD, 2 runs (92 to 100 atoms): 706 to 2,814 s each on 16 vCPUs (AMD EPYC, Intel Xeon).", "a search for a fragment's poses among spectators with the learned potential PET-MAD (100 atoms): 416 s on 16 vCPUs (AMD EPYC).", "rev-vdW-DF2 search for a saddle and its ends in our DFT code, with the learned potential PET-MAD choosing the steps (100 atoms): 4,959 s on 16 vCPUs (Intel Xeon).", "r²SCAN+rVV10 single point on a slab in our DFT code, with a search for lower electronic states, 2 runs (95 to 100 atoms): 170 to 256 s each on 16 vCPUs (AMD EPYC, Intel Xeon).", "optB88-vdW single point on a slab in our DFT code, with a search for lower electronic states, 2 runs (95 to 100 atoms): 76 to 140 s each on 16 vCPUs (AMD EPYC, Intel Xeon).", "RPBE single point on a slab in our DFT code, with a search for lower electronic states, 2 runs (95 to 100 atoms): 39 to 53 s each on 16 vCPUs (AMD EPYC).", "rev-vdW-DF2 force constants of an adsorbate by finite differences in our DFT code (100 atoms): 616 s on 16 vCPUs (Intel Xeon)."]}